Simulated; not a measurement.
{"formula": "Y3ZnAl2", "space_group": "P4/mmm", "property": "surface energy and work function", "of": {"face": "(1 0 3)", "termination": "Y3ZnAl2, with Y3ZnAl2 at 2.55 Å beneath it as cut"}, "method": {"name": "r²SCAN on a slab", "program": "dft", "known_error": "In our r²SCAN tests, work functions were 0.2 eV too low on average and up to 0.7 (37 faces of 16 crystals), and five elements' mean surface energies within 21% of measurement; compounds' are untested."}, "notes": ["The surface stress is rough: in our test on one face of a metal, it went from 0.8 to 1.9 N/m with the mesh and the thickness.", "The cut breaks 14.7 Y–Al (3.12 to 3.14 Å), 7.3 Y–Y (3.52 to 3.56 Å) and 7.3 Y–Zn (3.07 Å) bonds per nm², for the two new faces together.", "The slab is bare and stoichiometric. A learned potential (PET-OMat) chose its cut and starting positions, from which r²SCAN relaxed it. A reconstruction may have been missed, and no other thickness was tried."], "structure": {"cell": {"a": 3.557, "c": 10.994}, "sites": [["Y", "1a", 0, 0, 0], ["Y", "2g", 0, 0, 0.3399], ["Zn", "1d", 0.5, 0.5, 0.5], ["Al", "2h", 0.5, 0.5, 0.1716]], "relaxed_in": "r²SCAN", "starting_structure": "a calculated one from the Alexandria database", "slab": {"atoms": 30, "thickness_A": 12.8, "surface_cell": {"a": 3.56, "b": 15.32, "gamma": 90.0}}}, "values": {"surface_energy_J_per_m2": 1.16, "work_function_eV": 3.49, "tensile_surface_stress_averaged_over_directions_N_per_m": 1.1, "outer_atoms_move_out_from_slab_middle_A": {"Y": {"least": -0.06, "greatest": 0.15}, "Al": -0.16, "Zn": -0.08}}, "ground_state": {"method": "r²SCAN", "program": "dft", "energy_above_hull_meV_per_atom": 15, "magnetic_order": "none"}, "run_times": {"this_property": ["The learned potential PET-OMat, first guess at the structure, which DFT may not use (6 atoms): 7 s on 4 vCPUs (Intel Xeon).", "The learned potential PET-OMat, screening and relaxations of candidate slabs, 4 runs (at most 112 atoms): from 19 s (1 face) to 3.0 min (14 faces) on 16 vCPUs, summing to 4.6 min.", "r²SCAN relaxation in a fixed cell, 3 runs (cell with vacuum): from 62 s (48 atoms, 22 k-points, 7 steps) to 75 s (24 atoms, 44 k-points, 4 steps) on 16 vCPUs, summing to 3.5 min.", "r²SCAN relaxation in a fixed cell (6 atoms, 121 k-points, cell with vacuum, 4 steps): 23 s on 4 vCPUs (Intel Xeon).", "r²SCAN single point, 4 runs: from 19 s (12 atoms, 912 k-points) to 87 s (30 atoms, 64 k-points, cell with vacuum) on 16 vCPUs, summing to 3.8 min.", "r²SCAN single point, 4 runs (6 atoms): from 24 s (256 k-points, cell with vacuum) to 70 s (1,664 k-points) on 4 vCPUs (Intel Xeon), summing to 2.6 min.", "Together these used 3.4 vCPU-hours.", "These runs were for 4 cuts of its faces together."]}}